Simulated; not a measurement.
{"formula": "Cd3In", "space_group": "Pm-3m", "property": "plasma frequency and Fermi velocity", "method": {"name": "r²SCAN", "program": "The DFT code and BoltzTraP2 26.3.1", "known_error": "In our tests on 28 metals, its plasma frequencies missed the measured ones by 13% in the median and were mostly too high, most of all in the magnets Fe and FeSn, at 1.7 and 2.6 times the measured."}, "notes": ["BoltzTraP2 interpolated the bands from 570 irreducible k-points. The sums over the Fermi surface are at 300 K, without spin–orbit coupling. The plasma frequency is Drude's, unscreened. All electrons are taken to have one mean free path λ, which isn't calculated. Correlations that make electrons heavier are left out."], "values": {"plasma_frequency_eV": 9.47, "rms_fermi_velocity_1e5_m_per_s": 15.5, "resistivity_times_mean_free_path_1e-16_ohm_m2": 8.67}, "structure": {"cell": {"a": 4.497}, "sites": [["Cd", "3c", 0, 0.5, 0.5], ["In", "1a", 0, 0, 0]], "relaxed_in": "r²SCAN", "starting_structure": "a calculated one from the Materials Project"}, "ground_state": {"method": "r²SCAN", "program": "dft", "energy_above_hull_meV_per_atom": 27, "magnetic_order": "none"}, "notes_on_the_results": {"notes": ["On their own k-mesh, these sums have 0.32 states per eV and atom at the Fermi level."]}, "run_times": {"this_property": ["r²SCAN single point with band energies, 7 runs (4 atoms, 500 k-points): from 8 s (bands at 44 k-points) to 15 s (bands at 570 k-points) on 4 vCPUs (AMD EPYC), summing to 82 s.", "BoltzTraP2, band interpolation and Boltzmann transport, 4 runs (4 atoms, 6 bands): from 9 s (44 irreducible k-points) to 16 s (570 irreducible k-points) on 4 vCPUs (AMD EPYC), summing to 49 s.", "Together these used 8.7 vCPU-minutes."]}}